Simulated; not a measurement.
{"title": "The residual resistivity of TiSi2 (C54) with C on sites of Si, 11.9 for each 100 of all its sites, which is 18% of its Si sites", "composition, at.%": {"Ti": 33.3, "Si": 54.8, "C": 11.9}, "the perfect crystal": "TiSi2 (C54), Fddd (70)", "series": ["The residual resistivity of TiSi2 (C54) with C on sites of Si", "The residual resistivity of TiSi2 (C54) with defects, about 12 for each 100 of all the crystal's sites", "The residual resistivity of silicides with C on sites of Si, about 12 for each 100 of all the crystal's sites"], "method": "The Kubo–Greenwood formula, summed by our own script on the levels and velocities of plane-wave PAW DFT in VASP 6.6.1, in r²SCAN, PBEsol and LDA, all on structures that PBEsol relaxed at 520 eV on 2×2×2 k-points. Each method has one self-consistent run on each cell, on 8 other inequivalent k-points, at 400 eV, with a Gaussian smearing of 0.1 eV and the PBE PAW datasets C, Si and Ti_pv. The runs have no spin, and no moments were tried. A periodic cell conducts perfectly by itself, so each one's conductivity, as a mean over directions, was summed with an added scattering rate η of 0.1 to 0.5 eV (a Lorentzian's half width), and fitted to 1/(ρ + aη) + cη. The result is the cells' mean ρ, and the extrapolation is our own. The atoms are at rest, so it leaves out phonons, as well as grain boundaries, surfaces, spin–orbit coupling and localisation beyond the cell.", "structures found by": "Three supercells of different shapes each had 70 Ti and 140 Si sites. In each, 25 random Si atoms were replaced by C. Each cell was shaken and relaxed on the learned potential PET-MAD, and PBEsol then relaxed its atoms and its cell. The disorder is frozen in, and wasn't annealed. We didn't calculate whether the crystal would hold so much, or would hold it in this form, so a real film may instead have other defects, clusters or a second phase.", "our tests": "We compared about 680 of our results with about 3 defects for each 100 sites, in PBEsol, with the dilute limit by another method and program, which they needn't match exactly. In hosts with ample carriers, about 530 defects with no spin gave a median of 0.99 times that limit, with four fifths between 0.78 and 1.22 times, and all between 0.3 and 2.5. Another 70 weak scatterers, whose limit is under 5 µΩ·cm, gave 0.8 to 2.3 times, and 34 that were run with spin 0.2 to 1.9. In semimetals and other hosts with few carriers, 46 gave 0.1 to 3.3 times. That leaves out the cases that we call unresolved and ten whose guests lay in another place, and no larger amount was compared. The functionals share these errors, so their spread is no bound on them.", "lab check": "This method narrowly passed its lab check on crystals. r²SCAN (or PBEsol, for three with moments) was off by a factor of 1.32 on average, where our limit for passing is 1.35, against the measured residual resistivities of 21 crystals with 2 to 26% of vacancies or solutes. It gave 0.6 to 1.3 times the measured value, but 3.5 times for one nitride whose perfect crystal is unstable. It put in the right order all ten pairs that differ only in amount, and whose measured values differ by over 20%. None had interstitials or exchanged atoms, and none was of NiAl, TiN, Ru, Mo, Rh or Ir.", "doubts": ["Some of these results are doubtful; see the notes after them."], "results": {"r²SCAN": {"the residual resistivity, in µΩ·cm": 167, "the same from each cell alone, µΩ·cm": [179, 171, 152], "the same from η of 0.2 to 0.6 eV, µΩ·cm": 167, "the same for the perfect crystal, which should give zero, µΩ·cm": 1.1, "states at the Fermi level, per eV and atom": 0.39, "the perfect crystal's states there": 0.36}, "PBEsol": {"the residual resistivity, in µΩ·cm": 164, "the same from each cell alone, µΩ·cm": [175, 169, 148], "the same from η of 0.2 to 0.6 eV, µΩ·cm": 164, "the same for the perfect crystal, which should give zero, µΩ·cm": 1.4, "states at the Fermi level, per eV and atom": 0.42, "the perfect crystal's states there": 0.39}, "LDA": {"the residual resistivity, in µΩ·cm": 165, "the same from each cell alone, µΩ·cm": [176, 170, 149], "the same from η of 0.2 to 0.6 eV, µΩ·cm": 165, "the same for the perfect crystal, which should give zero, µΩ·cm": 1.4, "states at the Fermi level, per eV and atom": 0.43, "the perfect crystal's states there": 0.4}}, "the methods' range, as % of their mean": 2, "the resistivity over the number of defects for each 100 of all the sites, µΩ·cm": {"r²SCAN": 14, "PBEsol": 14, "LDA": 14}, "each element's rough share of the states at the Fermi level within the atoms' spheres, in r²SCAN, %": {"Ti": 81, "Si": 15, "C": 4}, "the relaxed cells, in PBEsol": {"density, g/cm³": 4.11, "the perfect crystal's density, g/cm³": 4.18, "swelling over the perfect crystal with as many sites, % by volume (unsure by 0.5 points or more)": -3.9, "the largest principal strain of any cell against the perfect crystal, at equal volumes, % (unsure by up to 2 points)": 1.5, "rms move of the atoms from their sites, Å": 0.49, "shortest and typical distance from an atom of the first element to the nearest of the second, Å": {"C–C": [2.75, 3.11], "C–Ti": [2.01, 2.14], "C–Si": [1.84, 1.97], "Ti–Ti": [2.53, 2.94], "Ti–Si": [2.37, 2.51], "Si–Si": [2.32, 2.47]}}, "the first cell": {"vectors, Å": [[-4.877, -12.068, 4.227], [4.678, 4.071, 12.598], [-11.833, 7.937, 4.317]], "atoms, Å": [["C", -1.11, 1.98, 7.27], ["C", -3.44, -6.74, 9.69], ["C", -1.86, -2.51, 10.88], ["C", 0.96, -1.44, 15.12], ["C", -6.56, 2.59, 5.65], ["C", -9.68, -4.94, 13.2], ["C", -8.02, -4.61, 10.32], ["C", -4.29, -1.87, 13.4], ["C", -3.49, 0.8, 10.14], ["C", -7.68, -1.62, 4.56], ["C", -7.79, -8.57, 6.1], ["C", -9.21, 1.55, 11.18], ["C", -6.45, 0.39, 15.0], ["C", -3.16, 4.56, 14.91], ["C", -8.07, 2.17, 8.3], ["C", -13.24, 1.25, 10.63], ["C", -11.77, 4.09, 10.98], ["C", 0.54, -0.78, 6.59], ["C", -11.55, -1.9, 17.19], ["C", -11.06, 0.15, 14.76], ["C", -9.21, 6.12, 16.88], ["C", -8.33, 7.71, 14.4], ["C", 0.09, 0.01, 0.85], ["C", -9.29, 5.5, 4.25], ["C", -12.81, -1.45, 6.97], ["Si", -15.46, -3.47, 10.79], ["Si", -3.68, -8.83, 6.23], ["Si", -14.31, -2.92, 12.84], ["Si", -2.57, -4.88, 8.4], ["Si", -3.61, -3.37, 6.33], ["Si", -3.51, -0.82, 6.48], ["Si", -2.41, -2.54, 9.01], ["Si", -2.37, 2.71, 8.58], ["Si", -1.0, 3.43, 6.05], ["Si", 0.0, 1.29, 8.71], ["Si", -5.06, -5.27, 12.63], ["Si", -3.93, -5.05, 10.52], ["Si", -2.7, -6.71, 12.58], ["Si", -1.63, -0.16, 12.72], ["Si", -0.77, -0.88, 10.61], ["Si", -0.31, -2.77, 12.12], ["Si", 0.14, 2.71, 12.63], ["Si", 1.37, 0.78, 10.74], ["Si", 1.21, 3.38, 10.51], ["Si", 2.62, 1.75, 12.62], ["Si", -2.56, -5.17, 16.85], ["Si", -1.4, -7.28, 14.57], ["Si", -1.4, -4.57, 14.59], ["Si", -0.19, -6.54, 16.49], ["Si", -4.85, -5.3, 4.19], ["Si", 0.99, -3.29, 14.47], ["Si", -2.35, -6.84, 4.39], ["Si", -2.22, -1.43, 4.39], ["Si", -12.99, 4.59, 6.32], ["Si", -1.07, -0.79, 2.22], ["Si", -10.55, 5.4, 10.32], ["Si", -4.82, -9.55, 8.35], ["Si", -5.85, 0.82, 6.24], ["Si", -4.54, 1.15, 8.45], ["Si", -3.71, 4.22, 6.43], ["Si", -2.44, 5.15, 8.52], ["Si", -7.59, -1.37, 12.72], ["Si", -5.45, -2.75, 12.13], ["Si", -6.27, -0.79, 10.66], ["Si", -4.71, 3.1, 12.78], ["Si", -3.53, 3.5, 10.55], ["Si", -3.36, 1.32, 12.07], ["Si", -2.34, 6.78, 12.66], ["Si", -1.15, 4.72, 10.61], ["Si", -6.14, -4.69, 14.77], ["Si", 0.02, 5.41, 12.68], ["Si", -4.82, -1.27, 16.88], ["Si", -3.77, -3.23, 14.72], ["Si", -3.46, -0.48, 14.54], ["Si", -2.49, -2.52, 16.69], ["Si", -0.98, 0.79, 14.81], ["Si", -0.95, 3.24, 14.71], ["Si", -4.7, -2.63, 4.29], ["Si", -4.98, 2.6, 4.53], ["Si", -3.43, 0.84, 2.13], ["Si", -2.08, 1.12, 4.14], ["Si", -7.3, -5.22, 8.5], ["Si", -6.04, -7.37, 6.23], ["Si", -6.05, -4.71, 6.33], ["Si", -4.96, -6.76, 8.46], ["Si", -4.83, -1.33, 8.54], ["Si", -8.57, 4.65, 5.94], ["Si", -13.11, -4.82, 10.6], ["Si", -6.98, 5.31, 8.21], ["Si", -12.07, -1.41, 12.69], ["Si", -10.9, -3.29, 10.66], ["Si", -10.81, -0.8, 10.6], ["Si", -9.74, -2.91, 12.81], ["Si", -9.59, 2.76, 12.69], ["Si", -8.06, 2.79, 10.13], ["Si", -7.62, 1.05, 12.02], ["Si", -7.16, 8.33, 12.87], ["Si", -5.82, 4.28, 10.16], ["Si", -5.89, 7.29, 10.59], ["Si", -5.5, 5.51, 12.25], ["Si", -9.52, -1.47, 17.01], ["Si", -8.43, -3.35, 14.9], ["Si", -8.6, -0.81, 14.86], ["Si", -7.22, -2.74, 17.0], ["Si", -7.4, 2.74, 16.91], ["Si", -5.91, 2.44, 14.79], ["Si", -4.84, 1.3, 16.9], ["Si", -5.16, 6.61, 16.69], ["Si", -3.85, 6.32, 14.72], ["Si", -7.01, 0.11, 4.02], ["Si", -11.78, -5.73, 8.8], ["Si", -10.76, -7.5, 6.45], ["Si", -10.73, -4.85, 6.45], ["Si", -9.58, -6.83, 8.59], ["Si", -9.54, -1.31, 8.52], ["Si", -8.45, -3.49, 6.45], ["Si", -8.44, -0.75, 6.27], ["Si", -7.21, -2.61, 8.39], ["Si", -1.44, -4.73, 5.99], ["Si", -12.3, 1.12, 12.42], ["Si", 0.14, -1.3, 8.46], ["Si", -9.3, 5.2, 12.6], ["Si", 2.22, 2.72, 8.29], ["Si", -8.28, 8.45, 10.64], ["Si", -13.38, -0.99, 14.72], ["Si", -0.38, -5.19, 12.47], ["Si", -10.81, 2.06, 14.69], ["Si", -9.54, 1.24, 16.79], ["Si", -8.24, 4.24, 14.59], ["Si", -7.48, 5.18, 16.71], ["Si", -5.75, 8.89, 15.44], ["Si", -10.9, -0.73, 18.86], ["Si", -14.24, -1.37, 8.38], ["Si", -8.51, 0.74, 18.97], ["Si", -12.01, -2.95, 8.53], ["Si", -11.97, 2.85, 8.23], ["Si", -10.87, 0.64, 6.2], ["Si", -10.86, 3.31, 6.15], ["Si", -9.69, 1.16, 8.32], ["Si", -9.41, 6.52, 8.36], ["Ti", -1.58, -6.22, 10.4], ["Ti", -2.59, -8.02, 8.33], ["Ti", -1.3, 1.84, 10.76], ["Ti", -2.29, 0.07, 8.57], ["Ti", -3.75, -5.92, 14.72], ["Ti", -0.1, 3.96, 8.41], ["Ti", -1.2, -1.88, 14.57], ["Ti", -2.69, -3.8, 12.44], ["Ti", -3.36, -1.9, 2.2], ["Ti", 1.04, -0.37, 13.21], ["Ti", -5.97, -10.07, 6.19], ["Ti", 2.44, 4.21, 12.62], ["Ti", -3.65, -6.06, 6.34], ["Ti", -4.8, -8.01, 4.12], ["Ti", -1.23, -2.15, 6.62], ["Ti", -2.64, -4.15, 3.88], ["Ti", 0.96, 1.6, 6.36], ["Ti", 0.13, -0.25, 4.48], ["Ti", -3.63, 6.07, 10.52], ["Ti", -6.13, 2.98, 7.68], ["Ti", -6.14, -1.89, 14.79], ["Ti", -7.54, -4.21, 12.6], ["Ti", -3.37, 2.21, 14.93], ["Ti", -5.5, 0.32, 13.15], ["Ti", -1.28, 5.88, 14.81], ["Ti", -2.37, 4.06, 12.8], ["Ti", -8.39, -6.25, 6.38], ["Ti", -4.84, -3.99, 16.92], ["Ti", -6.06, -1.92, 6.24], ["Ti", -7.17, -3.88, 4.25], ["Ti", -3.17, 1.77, 6.37], ["Ti", -4.48, 0.03, 4.24], ["Ti", -6.39, -6.06, 10.6], ["Ti", -7.33, -8.23, 8.24], ["Ti", -3.67, -1.22, 11.03], ["Ti", -4.97, -3.97, 8.45], ["Ti", -10.95, -2.04, 14.96], ["Ti", -11.97, -4.22, 12.74], ["Ti", -8.22, 1.69, 14.63], ["Ti", -9.91, 0.06, 12.87], ["Ti", -6.57, 6.32, 14.46], ["Ti", -7.09, 3.57, 12.49], ["Ti", -8.43, -1.98, 19.2], ["Ti", -4.68, 7.9, 12.81], ["Ti", -10.84, -2.07, 6.42], ["Ti", -7.24, -0.02, 16.88], ["Ti", -8.42, 1.94, 6.14], ["Ti", -4.89, 3.93, 16.66], ["Ti", -9.7, -5.6, 11.22], ["Ti", -7.31, 3.74, 4.1], ["Ti", -8.48, -2.38, 10.59], ["Ti", -9.58, -4.08, 8.63], ["Ti", -5.52, 1.73, 10.64], ["Ti", -7.2, 0.19, 8.42], ["Ti", -9.93, 6.21, 14.91], ["Ti", -0.05, -4.03, 8.7], ["Ti", -8.21, 10.01, 14.59], ["Ti", -9.59, 7.94, 12.67], ["Ti", -10.8, 2.02, 18.82], ["Ti", -12.03, 0.04, 16.63], ["Ti", -13.33, 1.95, 6.28], ["Ti", -9.81, 3.92, 16.56], ["Ti", -10.68, 5.97, 5.99], ["Ti", -7.77, 7.7, 16.5], ["Ti", -13.22, -2.19, 10.6], ["Ti", -14.4, -4.26, 8.48], ["Ti", -11.03, 2.03, 10.49], ["Ti", -11.98, -0.1, 8.43], ["Ti", -8.04, 5.65, 10.5], ["Ti", -9.36, 3.9, 8.21]]}, "notes_on_the_results": {"doubts": ["In the relaxation up to 19% of a cell's atoms on sites moved by over 0.6 Å, so the lattice has partly rebuilt itself, and the name says only how it began."]}, "run_times": ["relaxations with the learned potential PET-MAD, and not DFT, 4 runs (210 atoms): 32 to 261 s each on 4 vCPUs (AMD EPYC, Intel Xeon).", "PBEsol relaxation, in VASP, 10 runs (210 atoms): 850 to 7,606 s each on 32 vCPUs (AMD EPYC, Intel Xeon).", "r²SCAN single point with optical matrix elements, in VASP, 6 runs (210 atoms): 1,376 to 4,455 s each on 32 vCPUs (AMD EPYC, Intel Xeon).", "PBEsol single point with optical matrix elements, in VASP, 6 runs (210 atoms): 994 to 1,973 s each on 32 vCPUs (AMD EPYC, Intel Xeon).", "LDA single point with optical matrix elements, in VASP, 6 runs (210 atoms): 929 to 2,573 s each on 32 vCPUs (AMD EPYC, Intel Xeon)."]}